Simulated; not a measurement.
{"formula": "BaLaNi2As2", "space_group": "P-3m1", "property": "optical response and colour of a metal", "method": {"name": "r²SCAN", "program": "dft", "known_error": "In our tests on 21 metals, its reflectance near 633 nm missed the measured one by 4 percentage points in the median, but by 19 to 28 in copper, TiN and AuAl₂, and in an earlier test by 38 in VN."}, "notes": ["The spectrum is that of independent particles, without local fields or spin–orbit coupling. The free electrons' damping isn't calculated, but taken as 0.1 eV. The transitions between bands are smeared by 0.1 eV, and their lifetimes, which would smooth peaks and dips, are left out.", "A reflectance is a flat surface's at normal incidence, and the colour is that of its mirror reflection in daylight. They and ε are means over polarisations. The film is free-standing and has that mean ε, and the sunlight is AM1.5G. The sphere is far smaller than the wavelength, and a value for a range is a mean over photon energy.", "r²SCAN misplaces the f levels of La, so the transitions from or to them are unreliable.", "The lowest plasmon is taken as the first energy at which ε₁ rises through zero with an ε₂ under 2, or under 5 if that zero is sharp. The strongest peak of energy loss can lie far higher. Over 8 eV ε₁ often grazes zero, so the plasmon can be many eV wide, and another zero could have counted. Its energy hasn't been tested against measurement."], "values": {"unscreened_plasma_energy_of_free_electrons_eV": 3.15, "least_unscreened_plasma_energy_over_polarisations_eV": 0.79, "polarisation_of_plasmon_and_onset": "across c", "lowest_plasmon_eV": 12.54, "interband_onset_eV": null, "reflectance_percent": {"450 nm": 31, "550 nm": 34, "633 nm": 40, "650 nm": 41}, "permittivity_at_633_nm": {"ε1": 2.1, "ε2": 9.8}, "interband_ε2": {"0.5 eV": 30, "0.75 eV": 19, "1 eV": 12, "1.25 eV": 15, "1.5 eV": 15, "2 eV": 9.6, "3 eV": 6.8, "5 eV": 6.7}, "colour_CIELAB": {"L*": 66, "a*": 5, "b*": 5, "C*": 7}, "sunlight_absorbed_by_an_opaque_piece_percent": 55, "daylight_through_a_10_nm_film_percent": 45, "width_of_hyperbolic_range_eV": 0.14, "absorption_of_a_small_sphere_in_water_um2_per_um3": {"400 to 700 nm": 21, "700 to 1350 nm": 8.6}, "mean_interband_ε2_from_800_to_2500_nm": 17}, "structure": {"cell": {"a": 4.148, "c": 8.948}, "sites": [["Ba", "1a", 0, 0, 0], ["La", "1b", 0, 0, 0.5], ["Ni", "2d", "1/3", "2/3", 0.2726], ["As", "2d", "1/3", "2/3", 0.7322]], "relaxed_in": "r²SCAN", "starting_structure": "a calculated one from the Alexandria database"}, "ground_state": {"method": "r²SCAN", "program": "dft", "energy_above_hull_meV_per_atom": 44, "magnetic_order": "none"}, "notes_on_the_results": {"notes": ["The free electrons' plasma energy is 3.15 eV (3.8 across c and 0.8 along c). The plasmon is given for light polarised across c, where the crystal conducts best. That polarisation's ε₁ first rises through zero at 2.00 eV, but with an ε₂ of 7.1 that is too damped to count as a plasmon. The lowest zero that is sharp, or has little loss, is the plasmon at 12.54 eV.", "Up to 8 eV, the mean ε₂ of the transitions between bands has 5 peaks, of which the lowest in energy and the most prominent are 31 at 0.4 eV, 15 at 1.3 eV, 8.7 at 3.9 eV and 8.7 at 5.6 eV. For light polarised across c, the ε₂ of the transitions between bands is already over 1 at 0.3 eV, the lowest energy that is looked at, so no onset is given. A clear window, in which it stays under 1 just above the plasmon, is looked for only where the plasmon lies under 5 eV.", "At 633 nm, by axis, ε is −0.25 + 7.1i across c and 6.8 + 15i along c. Depending on the polarisation, it reflects 37% across c and 44% along c, a contrast of 7 points.", "Between 0.5 and 5 eV, a small sphere of it in water absorbs with its most prominent peak at 4.52 eV, where its cross-section for each volume is 45 μm² per μm³ and ε is 1.3 + 5.6i for the polarisation that absorbs most. The sphere's plasmon needs ε₁ near −3.5 and a small ε₂.", "From 0.75 eV to 0.89 eV the crystal is hyperbolic: ε₁ is negative for one polarisation and positive for another, and in both larger in size than ε₂. The loss matters least at 0.84 eV, where ε is −21 + 18i across c and 19 + 6.6i along c. Its lower end is set by the negative ε₁, and just beyond it ε is −29 + 30i across c. Its upper end is set by the negative ε₁, and just beyond it ε is −15 + 15i across c."]}, "run_times": {"this_property": ["r²SCAN single point with independent-particle optics (6 atoms, 540 k-points, 66 empty bands, k·p interpolation between the k-points): 53 min on 4 vCPUs (AMD EPYC)."]}}